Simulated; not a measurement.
{"formula": "LaNiGe2Si", "space_group": "I4mm", "property": "relaxed structure and formation energy", "method": {"name": "r²SCAN", "program": "dft", "known_error": "On alloys and other crystals with few anions or none in our tests, it missed measured formation enthalpies by 0.05 eV per atom and volumes by 1.5% on average. Its competing phases and elements may have used any of our builds. Put on one zero, their energies agreed within 0.13 meV per atom in nine of ten, but about one magnetic run in fifty ended in another state."}, "notes": ["A learned potential took the relaxation's first steps, and DFT finished it. No distortion of lower symmetry was looked for, except any that an order of spins or orbitals brings, so the crystal may be unstable against one.", "The hull is built from a list of measured and predicted phases of these elements, in the same method. Most of those were relaxed by a learned potential and then loosely by DFT, which in a few left the potential's cell as it was.", "In our tests the cohesive energies of 22 transition metals missed by 0.4 eV per atom on average, and a compound carries its elements' errors in proportion.", "The states at the Fermi level are averaged over about 0.1 eV.", "Our list of phases has no other structure of this formula, so none was compared."], "structure": {"cell": {"a": 4.362, "c": 9.539}, "sites": [["La", "2a", 0, 0, 0], ["Ni", "2a", 0, 0, 0.3496], ["Ge", "4b", 0, 0.5, 0.2429], ["Si", "2a", 0, 0, 0.5879]], "relaxed_in": "r²SCAN", "before_relaxation": {"source": "a calculated one from the Open Quantum Materials Database", "space_group": "I4mm", "cell": {"a": 4.381, "c": 9.589}, "sites": [["La", "2a", 0, 0, 0], ["Ni", "2a", 0, 0, 0.3518], ["Ge", "4b", 0, 0.5, 0.2436], ["Si", "2a", 0, 0, 0.5891]]}}, "values": {"formation_energy_eV_per_atom": -0.64, "energy_above_hull_meV_per_atom": 42, "cohesive_energy_eV_per_atom": 4.84, "band_gap_eV": 0.0, "states_at_fermi_level_per_eV_per_atom": 0.22, "unenhanced_sommerfeld_coefficient_mJ_per_K2_per_mol_of_atoms": 0.52, "density_g_per_cm3": 6.79, "volume_Å3_per_atom": 18.15, "magnetic_order": "none", "dimensions_of_bonding": 3, "is_polar": true, "nearest_neighbours_Å": {"Ni–Si": 2.27, "Ni–Ge": 2.41, "La–Ge": 3.18}, "neighbours": {"La": "8 Ge (4 at 3.18 and 4 at 3.28 Å), 4 Si at 3.20 Å and 5 Ni (1 at 3.34 and 4 at 3.40 Å)", "Ni": "1 Si at 2.27 Å, 4 Ge at 2.41 Å and 5 La (1 at 3.34 and 4 at 3.40 Å)", "Ge": "2 Ni at 2.41 Å, 2 Si at 2.64 Å, 4 Ge at 3.08 Å and 4 La (2 at 3.18 and 2 at 3.28 Å)", "Si": "1 Ni at 2.27 Å, 4 Ge at 2.64 Å and 4 La at 3.20 Å"}, "lowest_mixture_of_other_formulas": [{"formula": "LaNiGeSi", "space_group": "Cmcm", "share_of_atoms": 0.8, "formation_energy_eV_per_atom": -0.853, "structure_is_by_analogy": true}, {"formula": "Ge", "share_of_atoms": 0.2}], "energy_above_that_mixture_meV_per_atom": 42}, "notes_on_the_results": {"notes": ["The formation energy is relative to double hcp La, ferromagnetic fcc Ni, diamond Ge and diamond Si.", "No lower state came from starting with parallel spins."]}, "run_times": {"relaxation_and_ground_state": ["The learned potential PET-OMat, first guess at the structure, which DFT may not use (5 atoms): 10 s on 4 vCPUs (AMD EPYC).", "r²SCAN single point, 5 runs (5 atoms): from 9 s (400 k-points, light settings) to 18 s (972 k-points) on 4 vCPUs (Intel Xeon), summing to 66 s.", "r²SCAN relaxation, 2 runs (5 atoms): 21 s (400 k-points, 5 steps) and 22 s (972 k-points, 3 steps) on 4 vCPUs (Intel Xeon).", "r²SCAN single point with band energies (5 atoms, 512 k-points, bands at 210 k-points): 25 s on 4 vCPUs (Intel Xeon).", "Together these used 9.6 vCPU-minutes."]}}